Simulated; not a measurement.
{"formula": "BaH(OH)", "space_group": "P4/nmm", "property": "electric field gradients and quadrupole couplings", "method": {"name": "r²SCAN", "program": "dft", "known_error": "In our tests on 74 crystals, 83 quadrupole couplings of various elements lay typically 10% from the measured ones, and within 25% four times in five, though small ones can be far off."}, "notes": ["The gradients are for atoms at rest. Vzz is the tensor's principal value of largest size. A coupling is the size of eQVzz/h, for the isotope's tabulated quadrupole moment Q (Stone, IAEA, INDC(NDS)-0833, 2021). A site's number counts its element's sites in the structure's order.", "Our tests had no ²H. Where water or a CH₃, NH₃ or NH₄ group turns, a measured coupling is an average, and can be far smaller.", "The remaining notes are on the crystal's structure and ground state.", "The gap in r²SCAN is typically 20 to 30% too narrow, by our tests."], "values": {"sites": {"Ba": {"Vzz_1e21_V_per_m2": -5.38, "asymmetry": 0.0, "isotope": "137Ba", "quadrupole_coupling_size_MHz": 30.7, "highest_NQR_line_MHz": 15.4}, "O": {"Vzz_1e21_V_per_m2": 12.7, "asymmetry": 0.0, "Vzz_axis": "along c (towards a neighbouring H)", "isotope": "17O", "quadrupole_coupling_size_MHz": 7.86, "highest_NQR_line_MHz": 2.36}, "H1": {"Vzz_1e21_V_per_m2": 0.08, "asymmetry": 0.0, "isotope": "2H", "quadrupole_coupling_size_MHz": 0.0055, "highest_NQR_line_MHz": 0.0042}, "H2": {"Vzz_1e21_V_per_m2": 4.26, "asymmetry": 0.0, "isotope": "2H", "quadrupole_coupling_size_MHz": 0.294, "highest_NQR_line_MHz": 0.221}}}, "structure": {"origin_choice": 2, "cell": {"a": 4.073, "c": 6.756}, "sites": [["Ba", "2c", 0.25, 0.25, 0.2628], ["O", "2c", 0.25, 0.25, 0.656], ["H", "2a", 0.75, 0.25, 0], ["H", "2c", 0.25, 0.25, 0.7996]], "relaxed_in": "r²SCAN", "starting_structure": "a calculated one from the Open Quantum Materials Database"}, "ground_state": {"method": "r²SCAN", "program": "dft", "energy_above_hull_meV_per_atom": 0, "magnetic_order": "none"}, "notes_on_the_results": {"notes": ["By Löwdin's projections, O's p orbital along the axis of Vzz holds 1.46 electrons, and the two across it 1.79 each on average. These counts move charge from anions to cations, so they compare only between sites with like neighbours, and to about 0.03 electron. In our tests such counts followed large changes of a gradient, but not always those of about 10%."]}, "run_times": {"this_property": ["r²SCAN single point with electric field gradients (8 atoms, 384 k-points): 3 s on 4 vCPUs (AMD EPYC).", "r²SCAN single point (8 atoms, 384 k-points): 9 s on 4 vCPUs (Intel Xeon).", "Together these used 48 vCPU-seconds."]}}